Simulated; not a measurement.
{"formula": "MgP2", "space_group": "P4_32_12", "property": "Seebeck coefficient against doping and temperature", "of": {"carriers": "electrons"}, "method": {"name": "Boltzmann equation at a constant relaxation time, on r²SCAN's bands with spin–orbit coupling", "program": "The DFT code and BoltzTraP2 26.3.1", "known_error": "In our only tests with gaps over 1 eV in r²SCAN, on three oxides and TiCoSb, whose gaps reach 2.2 eV, it fell short of all 14 measured coefficients, typically by a third. Our checks add no k-points between the lines that a note describes, so a value can occasionally be off by several times what they show, above all where many bands cross near an edge, as in a supercell."}, "notes": ["Each mass is that of one parabolic band with as many electrons and the same conductivity or Seebeck coefficient.", "The values without an axis are for grains of all orientations side by side.", "While one sign of carrier conducts, the coefficient depends on how the relaxation time changes with energy, and not on its length. The second set of values has scattering in proportion to the density of states, which in doped crystals missed measurements by more, nearly always falling short, and sometimes had the wrong sign.", "The highest power factor is sought among the dopings of 10¹⁷ to 10²¹ per cm³ that give the coefficient the carriers' own sign, and leave the Fermi level within 0.5 eV of the gap.", "Doping only moves the Fermi level in the static crystal's bands, which is crude at 10²¹ per cm³. Phonon drag and polarons are left out, and whether the crystal can be so doped or so heated isn't calculated.", "The remaining notes are on the crystal's structure and ground state.", "The gap in r²SCAN is typically 20 to 30% too narrow, by our tests."], "values": {"net_doping_per_cm3": [1e+18, 1e+19, 1e+20, 1e+21], "seebeck_coefficient_microvolt_per_K": {"300 K": [-529, -331, -143, -36], "600 K": [-608, -410, -216, -71], "900 K": [-658, -460, -265, -103]}, "seebeck_coefficient_with_scattering_by_density_of_states_microvolt_per_K": {"300 K": [-501, -303, -110, -19], "600 K": [-568, -370, -177, -42], "900 K": [-614, -416, -222, -64]}, "seebeck_coefficient_by_axis_microvolt_per_K": {"a": {"300 K": [-541, -344, -156, -36], "600 K": [-625, -427, -233, -75], "900 K": [-674, -476, -280, -109]}, "c": {"300 K": [-510, -312, null, null], "600 K": [null, null, null, null], "900 K": [null, null, null, null]}}, "conductivity_over_relaxation_time_1e18_per_ohm_m_s": {"300 K": [0.028, 0.29, 2.9, 23], "600 K": [0.027, 0.27, 2.7, 23], "900 K": [0.026, 0.26, 2.5, 22]}, "conductivity_over_relaxation_time_by_axis_1e18_per_ohm_m_s": {"a": {"300 K": [0.026, 0.26, 2.8, 29], "600 K": [0.028, 0.28, 2.9, 29], "900 K": [0.029, 0.29, 2.9, 29]}, "c": {"300 K": [0.033, 0.33, null, null], "600 K": [null, null, null, null], "900 K": [null, null, null, null]}}, "undoped_seebeck_coefficient_microvolt_per_K": {"900 K": -463}, "undoped_seebeck_coefficient_with_scattering_by_density_of_states_microvolt_per_K": {"900 K": -877}, "undoped_seebeck_coefficient_by_axis_microvolt_per_K": {"a": {"900 K": -552}, "c": {"900 K": null}}, "undoped_conductivity_over_relaxation_time_1e18_per_ohm_m_s": {"900 K": 0.00041}, "undoped_conductivity_over_relaxation_time_by_axis_1e18_per_ohm_m_s": {"a": {"900 K": 0.00044}, "c": {"900 K": null}}, "undoped_carriers_of_each_sign_per_cm3": {"900 K": 1.2e+16}, "fermi_level_above_the_conduction_band_bottom_eV": {"300 K": [-0.1, -0.04, 0.04, 0.27], "600 K": [-0.25, -0.12, 0.01, 0.26], "900 K": [-0.41, -0.23, -0.04, 0.25]}, "conductivity_mass_in_electron_masses": {"300 K": [0.99, 0.99, 0.98, 1.2], "600 K": [1.0, 1.0, 1.0, 1.2], "900 K": [1.1, 1.1, 1.1, 1.3]}, "seebeck_mass_in_electron_masses": {"300 K": [1.3, 1.3, 1.2, 1.2], "600 K": [1.2, 1.2, 1.2, 1.2], "900 K": [1.2, 1.2, 1.2, 1.2]}, "highest_power_factor_over_relaxation_time_1e10_W_per_m_K2_s": {"300 K": 5.9, "600 K": 14, "900 K": 24}, "doping_at_that_power_factor_per_cm3": {"300 K": 1e+20, "600 K": 2e+20, "900 K": 6e+20}, "seebeck_coefficient_at_that_power_factor_microvolt_per_K": {"300 K": -146, "600 K": -154, "900 K": -135}, "gap_of_these_bands_eV": 1.65}, "structure": {"cell": {"a": 5.31, "c": 19.639}, "sites": [["Mg", "8b", 0.1256, 0.3535, 0.1991], ["P", "8b", 0.0191, 0.0225, 0.6272], ["P", "8b", 0.196, 0.7199, 0.436]], "relaxed_in": "r²SCAN", "starting_structure": "a guess, made by putting other elements into another crystal's structure, and relaxing or resizing it with learned potentials"}, "ground_state": {"method": "r²SCAN", "program": "dft", "energy_above_hull_meV_per_atom": 60, "magnetic_order": "none"}, "notes_on_the_results": {"notes": ["The bands have a gap of 1.65 eV, against a gap of 1.66 eV without spin–orbit coupling.", "The sums count the calculated bands' states within 1.2 eV of the band edges, with BoltzTraP2's limit on the Fermi function's argument (fd._FD_XMAX) set to 60. For the second set, our script finds the mean squared velocity at each energy in bins of 0.005 meV, on up to eight randomly shifted k-meshes.", "BoltzTraP2 interpolated the bands from 666 k-points that symmetry leaves distinct, and misses further points near the edges by about 1 meV. The crystal's lattice planes lie up to 19.6 Å apart, so each k-point near a band edge was put on a line of 16 across the zone, at right angles to those planes. As a check, the sums were repeated with lines of half as many, and with a Fourier series that is smoother from one line to the next, each time with other random shifts. That changes the given tables of Seebeck coefficients and conductivities by 4% or less, with a coefficient's size taken as at least 86 μV/K and at most 500. Any that it changes by over 5%, or doesn't give, is null, as is an axis's coefficient wherever its conductivity is. So is any mass or power factor that rests on one, or itself changes by over 10%, or whose best doping isn't settled.", "The undoped values hang on the gap, and the coefficient above all on the assumption that electrons and holes have the same relaxation time. At 900 K they hold only for a perfect crystal, since a real one's defects can outnumber so few carriers. At 300 and 600 K so few carriers cross the gap that they aren't given."]}, "run_times": {"this_property": ["r²SCAN+SOC single point with band energies, 3 runs (24 atoms, 18 k-points): from 39 s (bands at 16 k-points) to 1.9 min (bands at 78 k-points) on 16 vCPUs (AMD EPYC), summing to 3.4 min.", "r²SCAN+SOC single point with band energies, 3 runs (24 atoms, 18 k-points): from 4.0 min to 18 min (both of those: bands at 190 k-points) on 16 vCPUs (Intel Xeon), summing to 27 min.", "BoltzTraP2, band interpolation and Boltzmann transport, 3 runs (24 atoms, 42 bands): from 18 s (370 irreducible k-points) to 57 s (666 irreducible k-points) on 4 vCPUs (AMD EPYC), summing to 2.1 min.", "Together these used 8.1 vCPU-hours."]}}